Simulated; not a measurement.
{"property": "binding energies and charge levels of a defect pair", "host": "zinc-blende InP", "formula": "InP", "space_group": "F-43m", "defect": "P on a site of In next to Sn on a site of In", "symbol": "P_In–Sn_In", "method": "The defects' values and the gaps are calculated by DFT, and not measured. The main ones are the hybrid HSE06's, with r²SCAN's beside them where those were obtained. The program is the DFT code, a plane-wave PAW code, at 420 eV, with one mean-value k-point in each supercell. In every functional the cell is held at r²SCAN's lattice, and the host's sites and the distances between them are r²SCAN's. At each charge r²SCAN relaxed many starts in the small cell (sites, bonds made or broken, spins and random moves), and the best of those in the main cell. HSE06 then relaxed the best few at the charges that might be stable, with further starts where a carrier might settle on one atom. In the main cell the lowest states' energies add r²SCAN's change from that k-point to a 2×2×2 mesh. Charged cells have Kumagai and Oba's correction (Phys. Rev. B 89, 195205), by our own code, with the static permittivity. Band edges are the perfect crystal's in the same functional, a hybrid's from a coarse mesh plus r²SCAN's change to a fine one, and they aren't shifted to the measured gap. As a check of the size, r²SCAN's lowest structures were relaxed again in the large cell. There is no spin–orbit coupling, dispersion term or vibrational energy. Each run's spin is collinear and fixed. Open shells with no net spin were tried only on dangling bonds in a covalent crystal, or where some moments had turned over by themselves. Holes on separate anions were mostly tried only with parallel spins, so their net spin is undecided.", "known_error": "Against 60 measured levels of pairs, most of them in Si and none a deep one in an oxide, this method's HSE06 missed by 0.09 eV on average and by at most 0.42, so close levels or spins may be in the wrong order, and 14 of the 60 came out metastable or at or beyond a band's edge. Against 18 measured binding energies HSE06 missed by 0.21 eV on average and by at most 0.74, nearly always binding too strongly. Other functionals' values weren't checked against measurements. Levels in wide-gap oxides and nitrides are probably less sure, since they move with the share of exact exchange. The large cell moved about 95% of r²SCAN's levels and bindings by 0.09 eV or less, though it tends to move a layered host's further. Searching 61 defects again, with three times the random moves, found a lower state in HSE06 for 5 of them, by 0.2 to 0.5 eV, and at 7 of 183 stable charges.", "definitions": "The two parts are nearest neighbours of their kinds of site, and an interstitial lies beside its partner or on an atom beside it. A binding energy is the separate parts' energy less the pair's, so it's positive where they attract. At a fixed charge the parts share it in the cheapest way that their counted states allow, which may leave a hole (h⁺) or an electron (e⁻) to the crystal. At a given Fermi level each has its own stable charge, and electrons come and go at that level. A neutral defect is the lowest of its neutral state and its charged ones with their carriers given to the crystal, at the band's edge or self-trapped. Each charge has the lowest sites, shape and spin that were found for it, so a level may join states on unlike sites. Levels are thermodynamic. Stable charges, structures and unlabelled values are HSE06's. A level at or just beyond an edge is of a localised state, and may lie inside the real gap, above all where HSE06's is too narrow. Another functional's values are for the same charges, from its own valence band, and may lie outside its own gap. They're left out where no such state was obtained in it, or its lowest isn't counted. A state isn't counted if a carrier has over 30% of its weight spread on the far half of the atoms, so shallow, hydrogen-like levels are missing, and such a donor or acceptor shows as charged across the gap. Nor is one in which the host breaks down at an extreme charge, by joining its anions with more holes than the parts bring or by further atoms leaving their sites, though most that have a milder charge's shape do count, as do most pairs with v_O at +2. Such states weren't searched in full. A state's energy is its cell's less the perfect cell's, with its electrons exchanged at the valence band's top and no reservoir for its atoms. Its nearest atoms are in Å from its middle. An atom's moment is the spin in its share of the cell, which can be a neighbour's dangling bond's. A small v is a vacancy.", "notes_with_values_in_HSE06_unless_they_name_another_method": [], "band_gap_eV": {"HSE06": 1.35, "r2SCAN": 1.03}, "binding_energies": {"at_fixed_charge": [{"reaction": "P_In(+2) + Sn_In(+1) → P_In–Sn_In(+3)", "binding_eV": {"HSE06": -0.58, "r2SCAN": -0.56, "r2SCAN_in_the_large_cell": -0.57}}, {"reaction": "P_In(+1) + Sn_In(+1) → P_In–Sn_In(+2)", "binding_eV": {"HSE06": -0.13, "r2SCAN": -0.13, "r2SCAN_in_the_large_cell": -0.13}}, {"reaction": "P_In(0) + Sn_In(+1) → P_In–Sn_In(+1)", "binding_eV": {"HSE06": 0.28, "r2SCAN": 0.27, "r2SCAN_in_the_large_cell": 0.27}}], "by_fermi_level_in_HSE06": [{"fermi_level": "the valence band's top", "reaction": "P_In(+2) + Sn_In(+1) → P_In–Sn_In(+3)", "binding_eV": {"HSE06": -0.58}}, {"fermi_level": "mid-gap", "reaction": "P_In(+2) + Sn_In(+1) + 2 e⁻ → P_In–Sn_In(+1)", "binding_eV": {"HSE06": -0.44}}, {"fermi_level": "the conduction band's bottom", "reaction": "P_In(0) + Sn_In(+1) → P_In–Sn_In(+1)", "binding_eV": {"HSE06": 0.28}}], "between_neutral_defects_in_HSE06": {"binding_eV": {"HSE06": 0.28}, "with_their_carriers_in_the_crystal": ["P_In–Sn_In(+1)", "Sn_In(+1)"]}, "further_apart_in_r2SCAN": {"charge": 3, "about": "Some pairings beyond nearest neighbours, on the nearest pair's kinds of site, each relaxed once at its spin, with no search. A negative energy means that it's bound more strongly.", "pairings": [{"sites_apart_Å": 5.91, "energy_above_the_nearest_pair_eV": {"r2SCAN": -0.19}}]}}, "stable_charges_in_HSE06": [3, 2, 1], "charge_transition_levels": [{"transition": "(+3/+2)", "above_valence_band_eV": {"HSE06": 0.54, "r2SCAN": 0.26, "r2SCAN_in_the_large_cell": 0.26}, "below_conduction_band_in_HSE06_eV": 0.81}, {"transition": "(+2/+1)", "above_valence_band_eV": {"HSE06": 0.67, "r2SCAN": 0.44, "r2SCAN_in_the_large_cell": 0.45}, "below_conduction_band_in_HSE06_eV": 0.68}], "parts_alone": {"P_In": {"stable_charges_in_HSE06": [2, 1, 0], "charge_transition_levels": [{"transition": "(+2/+1)", "above_valence_band_eV": {"HSE06": 0.99, "r2SCAN": 0.7, "r2SCAN_in_the_large_cell": 0.7}, "below_conduction_band_in_HSE06_eV": 0.36}, {"transition": "(+1/0)", "above_valence_band_eV": {"HSE06": 1.08, "r2SCAN": 0.84, "r2SCAN_in_the_large_cell": 0.84}, "below_conduction_band_in_HSE06_eV": 0.27}]}, "Sn_In": {"stable_charges_in_HSE06": [1], "charge_transition_levels": []}}, "states": [{"method": "HSE06, with r²SCAN's change to the finer mesh in its energy", "charge": 3, "stable_for_fermi_levels_eV": [0.0, 0.54], "net_spin_μB": 0, "structure": "One P lies on a 4-fold site of In, with 4 P at 2.25 to 2.29 Å. One Sn lies on a 4-fold site of In, with 4 P at 2.52 to 2.65 Å. Those two atoms are 4.12 Å apart.", "energy_eV": {"HSE06": 4420.088}, "of_which_Kumagai_Oba_correction_eV": 0.708, "nearest_atoms": ["P -1.46 -0.02 1.46", "Sn 1.46 0.02 -1.46", "P -2.77 1.26 0.16", "P -0.16 1.26 2.77", "P -2.74 -1.35 2.75", "P -0.14 -1.36 0.14", "P 2.97 1.42 -0.02", "P 0.02 1.42 -2.97", "P 2.90 -1.50 -2.90"]}, {"method": "HSE06, with r²SCAN's change to the finer mesh in its energy", "charge": 2, "stable_for_fermi_levels_eV": [0.54, 0.67], "net_spin_μB": 1, "structure": "One P lies on a 4-fold site of In, with 4 P at 2.25 to 2.71 Å. One Sn lies on a 4-fold site of In, with 4 P at 2.52 to 2.54 Å. Those two atoms are 4.36 Å apart. Its largest moments, in μB, are 0.36 on P and 0.21 on P.", "energy_eV": {"HSE06": 4420.626}, "of_which_Kumagai_Oba_correction_eV": 0.301, "nearest_atoms": ["P -1.54 0.06 1.54", "Sn 1.54 -0.06 -1.54", "P -2.83 -1.26 2.83", "P -0.21 1.35 2.83", "P -2.82 1.35 0.21", "P 0.05 -1.45 -0.05", "P 3.01 -1.50 -3.01", "P 0.06 1.43 -2.97", "P 2.97 1.43 -0.06"]}, {"method": "HSE06, with r²SCAN's change to the finer mesh in its energy", "charge": 1, "stable_for_fermi_levels_eV": [0.67, 1.35], "net_spin_μB": 0, "structure": "One Sn lies on a 4-fold site of In, with 4 P at 2.49 to 2.55 Å. One P lies between the sites, with 3 P at 2.25 Å. A 4-fold site of In is empty, 4.15 Å from the Sn and 1.33 Å from the P. Those two atoms are 5.31 Å apart.", "energy_eV": {"HSE06": 4421.3}, "of_which_Kumagai_Oba_correction_eV": 0.059, "nearest_atoms": ["Sn -2.21 0.33 -2.21", "P 1.49 -0.55 1.49", "P 2.13 1.52 2.13", "P 2.13 -1.18 -0.57", "P -0.57 -1.18 2.13", "P -0.67 1.54 -0.67", "P -3.72 1.70 -3.72", "P -0.80 -1.21 -3.69", "P -3.69 -1.21 -0.80", "In 3.71 0.19 3.71", "In 0.75 -2.77 3.71", "In 3.71 -2.77 0.75"], "next_state_found": {"method": "HSE06, with r²SCAN's change to the finer mesh in its energy", "higher_by_eV": {"HSE06": 0.25}, "net_spin_μB": 0, "structure": "One P lies between the sites, with 3 P at 2.24 to 2.26 Å. One Sn lies on a 4-fold site of In, with 5 P at 2.54 to 3.20 Å. A 4-fold site of In is empty, 1.33 Å from the P and 4.19 Å from the Sn. Those two atoms are 3.20 Å apart."}}, {"method": "HSE06, with r²SCAN's change to the finer mesh in its energy", "charge": 0, "stable_for_fermi_levels_eV": null, "net_spin_μB": 1, "structure": "One Sn lies on a 4-fold site of In, with 4 P at 2.49 to 2.55 Å. One P lies between the sites, with 3 P at 2.33 to 2.34 Å. A 4-fold site of In is empty, 4.14 Å from the Sn and 1.10 Å from the P. Those two atoms are 5.10 Å apart. Its largest moments, in μB, are 0.32 on P, 0.13 on P, 0.13 on P and 0.12 on P.", "energy_eV": {"HSE06": 4422.906}, "of_which_Kumagai_Oba_correction_eV": 0}, {"method": "HSE06, with r²SCAN's change to the finer mesh in its energy", "charge": -1, "stable_for_fermi_levels_eV": null, "net_spin_μB": 0, "structure": "One P lies between the sites, with 2 P at 2.11 to 2.20 Å. One P lies 0.93 Å from a 4-fold site of In, with 3 P at 2.11 to 2.25 Å. One Sn lies 0.33 Å from a 4-fold site of In, with 4 P at 2.64 to 3.01 Å. A 4-fold site of P is empty, 2.06 Å from the P, 2.52 Å from the P and 2.24 Å from the Sn. Of the host's other atoms, these have drawn together: In–In from 4.18 to 3.05 Å.", "energy_eV": {"HSE06": 4424.442}, "of_which_Kumagai_Oba_correction_eV": 0.109}], "search": {"charges_tried": [-1, 0, 1, 2, 3, 4, 5], "r2SCAN_relaxations_in_the_small_cell": 352, "r2SCAN_relaxations_in_the_main_cell": 40, "HSE06_relaxations": 20}, "host_crystal": {"lattice": "relaxed in r²SCAN", "primitive_cell_Å": ["2.9536 -2.9536 0.0000", "-2.9536 0.0000 -2.9536", "2.9536 2.9536 0.0000"], "atoms_Å": ["In 0.0000 0.0000 0.0000", "P 1.4768 -1.4768 -1.4768"], "static_permittivity_in_r2SCAN_xx_yy_zz": [12.7, 12.7, 12.7], "supercells": {"small": {"atoms": 64, "nearest_image_Å": 11.8}, "main": {"atoms": 216, "nearest_image_Å": 17.7, "matrix": [[-3, -6, -3], [-3, 0, 3], [-3, 0, -3]], "k_point": [0.23, -0.23, -0.25]}, "large": {"atoms": 512, "nearest_image_Å": 23.6}}}, "run_times": ["search of many r²SCAN relaxations, four at a time, in the small cell, 11 runs (64 atoms): 957 to 2,233 s each on 16 vCPUs (AMD EPYC).", "r²SCAN relaxation, in the main cell, 42 runs: 4 to 21 s each on one H100.", "HSE06 band edges, in the primitive cell (2 atoms): 10 s on 32 vCPUs (AMD EPYC).", "r²SCAN band edges, in the primitive cell, 2 runs (2 atoms): 5 to 24 s each on 32 vCPUs (AMD EPYC).", "HSE06 relaxation, in the main cell, 21 runs: 12 to 46 s each on one H100.", "r²SCAN single point, in the main cell on 2×2×2 k-points, 26 runs: 8 to 15 s each on one H100.", "r²SCAN single point, in the main cell, 11 runs: 4 to 7 s each on one H100.", "r²SCAN relaxation, in the large cell, 4 runs: 12 to 39 s each on one H100."]}